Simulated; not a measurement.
{"formula": "SrAl12O19", "space_group": "P6_3/mmc", "property": "shifts of the vibrations at Γ with pressure", "method": {"name": "harmonic modes at Γ, from force constants by perturbation theory in r²SCAN, in cells with 2% less and more volume, with the shape and atoms relaxed", "program": "The DFT code, with our own scripts for the modes and their slopes", "known_error": "In our tests on 14 insulators without moments, half of 62 measured slopes, all under 10 cm⁻¹ per GPa, were met within 0.4, and nine in ten within 1.1."}, "notes": ["A Grüneisen parameter is −d ln ν/d ln V, and a slope is that times the frequency over the bulk modulus, both at zero pressure and 0 K.", "A line whose frequency is imaginary or zero is given no shift.", "In our tests, two codes' Grüneisen parameters differed by up to 0.15 for lines above 170 cm⁻¹, and mostly by up to 0.4 for those from 90 to 150, and none under 90 was compared. For a line near 90 cm⁻¹ that pressure softens fast, they were −5.9 and −4.4.", "Polar modes are taken at their transverse frequencies.", "A negative frequency is an imaginary one.", "The remaining notes are on the crystal's structure and ground state.", "The gap in r²SCAN is typically 20 to 30% too narrow, by our tests."], "caution": "Some of these results are doubtful; see the notes after them.", "structure": {"cell": {"a": 5.572, "c": 21.923}, "sites": [["Sr", "2c", "1/3", "2/3", 0.25], ["Al", "2a", 0, 0, 0], ["Al", "2b", 0, 0, 0.25], ["Al", "4f", "1/3", "2/3", 0.5284], ["Al", "4f", "1/3", "2/3", 0.6906], ["Al", "12k", 0.1682, 0.3364, 0.1088], ["O", "4e", 0, 0, 0.1495], ["O", "4f", "1/3", "2/3", 0.0543], ["O", "6h", 0.8184, 0.6368, 0.25], ["O", "12k", 0.1548, 0.3096, 0.552], ["O", "12k", 0.4976, 0.9952, 0.1482]], "relaxed_in": "r²SCAN", "starting_structure": "a calculated one from the Materials Project"}, "values": {"highest_mode_slope_cm-1_per_GPa": null, "highest_mode_gruneisen_parameter": null, "least_gruneisen_parameter_of_modes_from_50_cm-1": null, "modes": [{"frequency_cm-1": -115, "symmetry": "A2u", "allowed_in": "infrared", "gruneisen_parameter": null, "slope_cm-1_per_GPa": null, "kinetic_energy_and_motion": "Al 86%"}, {"frequency_cm-1": -62, "symmetry": "B1g", "allowed_in": "neither Raman nor infrared", "gruneisen_parameter": null, "slope_cm-1_per_GPa": null, "kinetic_energy_and_motion": "Al 73%, Sr 19%"}, {"frequency_cm-1": 76, "symmetry": "E2u", "allowed_in": "neither Raman nor infrared", "gruneisen_parameter": null, "slope_cm-1_per_GPa": null, "kinetic_energy_and_motion": "Al 51%, O 49%"}, {"frequency_cm-1": 81, "symmetry": "E2g", "allowed_in": "Raman", "gruneisen_parameter": null, "slope_cm-1_per_GPa": null, "kinetic_energy_and_motion": "Sr 43%, Al 31%, O 26%"}, {"frequency_cm-1": 124, "symmetry": "E1u", "allowed_in": "infrared", "gruneisen_parameter": null, "slope_cm-1_per_GPa": null, "kinetic_energy_and_motion": "Sr 80%"}, {"frequency_cm-1": 135, "symmetry": "B1g", "allowed_in": "neither Raman nor infrared", "gruneisen_parameter": null, "slope_cm-1_per_GPa": null, "kinetic_energy_and_motion": "Sr 63%, Al 19%, O 19%"}, {"frequency_cm-1": 138, "symmetry": "B2u", "allowed_in": "neither Raman nor infrared", "gruneisen_parameter": null, "slope_cm-1_per_GPa": null, "kinetic_energy_and_motion": "Al 52%, O 48%"}, {"frequency_cm-1": 142, "symmetry": "E1g", "allowed_in": "Raman", "gruneisen_parameter": null, "slope_cm-1_per_GPa": null, "kinetic_energy_and_motion": "Al 53%, O 47%"}, {"frequency_cm-1": 143, "symmetry": "E2g", "allowed_in": "Raman", "gruneisen_parameter": null, "slope_cm-1_per_GPa": null, "kinetic_energy_and_motion": "Sr 54%, Al 24%, O 22%"}, {"frequency_cm-1": 150, "symmetry": "A2u", "allowed_in": "infrared", "gruneisen_parameter": null, "slope_cm-1_per_GPa": null, "kinetic_energy_and_motion": "Sr 81%"}, {"frequency_cm-1": 201, "symmetry": "A2g", "allowed_in": "neither Raman nor infrared", "gruneisen_parameter": null, "slope_cm-1_per_GPa": null, "kinetic_energy_and_motion": "O 71%, Al 29%"}, {"frequency_cm-1": 203, "symmetry": "B1u", "allowed_in": "neither Raman nor infrared", "gruneisen_parameter": null, "slope_cm-1_per_GPa": null, "kinetic_energy_and_motion": "O 72%, Al 28%"}, {"frequency_cm-1": 205, "symmetry": "E1u", "allowed_in": "infrared", "gruneisen_parameter": null, "slope_cm-1_per_GPa": null, "kinetic_energy_and_motion": "Al 48%, O 47%"}, {"frequency_cm-1": 227, "symmetry": "B1g", "allowed_in": "neither Raman nor infrared", "gruneisen_parameter": null, "slope_cm-1_per_GPa": null, "kinetic_energy_and_motion": "Al 58%, O 26%, Sr 15%"}, {"frequency_cm-1": 231, "symmetry": "E2u", "allowed_in": "neither Raman nor infrared", "gruneisen_parameter": null, "slope_cm-1_per_GPa": null, "kinetic_energy_and_motion": "Al 57%, O 43%"}, {"frequency_cm-1": 236, "symmetry": "E2g", "allowed_in": "Raman", "gruneisen_parameter": null, "slope_cm-1_per_GPa": null, "kinetic_energy_and_motion": "O 71%, Al 28%"}, {"frequency_cm-1": 242, "symmetry": "B2g", "allowed_in": "neither Raman nor infrared", "gruneisen_parameter": null, "slope_cm-1_per_GPa": null, "kinetic_energy_and_motion": "Al 72%, O 28%"}, {"frequency_cm-1": 245, "symmetry": "A1u", "allowed_in": "neither Raman nor infrared", "gruneisen_parameter": null, "slope_cm-1_per_GPa": null, "kinetic_energy_and_motion": "Al 75%, O 25%"}, {"frequency_cm-1": 254, "symmetry": "E1u", "allowed_in": "infrared", "gruneisen_parameter": null, "slope_cm-1_per_GPa": null, "kinetic_energy_and_motion": "O 69%, Al 31%"}, {"frequency_cm-1": 268, "symmetry": "A2g", "allowed_in": "neither Raman nor infrared", "gruneisen_parameter": null, "slope_cm-1_per_GPa": null, "kinetic_energy_and_motion": "O 56%, Al 44%"}, {"frequency_cm-1": 270, "symmetry": "B1u", "allowed_in": "neither Raman nor infrared", "gruneisen_parameter": null, "slope_cm-1_per_GPa": null, "kinetic_energy_and_motion": "O 52%, Al 48%"}, {"frequency_cm-1": 276, "symmetry": "A1g", "allowed_in": "Raman", "gruneisen_parameter": null, "slope_cm-1_per_GPa": null, "kinetic_energy_and_motion": "Al 57%, O 43%"}, {"frequency_cm-1": 279, "symmetry": "E2u", "allowed_in": "neither Raman nor infrared", "gruneisen_parameter": null, "slope_cm-1_per_GPa": null, "kinetic_energy_and_motion": "Al 64%, O 36%"}, {"frequency_cm-1": 286, "symmetry": "E1g", "allowed_in": "Raman", "gruneisen_parameter": null, "slope_cm-1_per_GPa": null, "kinetic_energy_and_motion": "Al 50%, O 50%"}, {"frequency_cm-1": 292, "symmetry": "E1u", "allowed_in": "infrared", "gruneisen_parameter": null, "slope_cm-1_per_GPa": null, "kinetic_energy_and_motion": "Al 73%, O 26%"}, {"frequency_cm-1": 293, "symmetry": "E2g", "allowed_in": "Raman", "gruneisen_parameter": null, "slope_cm-1_per_GPa": null, "kinetic_energy_and_motion": "Al 52%, O 47%"}, {"frequency_cm-1": 315, "symmetry": "A1g", "allowed_in": "Raman", "gruneisen_parameter": null, "slope_cm-1_per_GPa": null, "kinetic_energy_and_motion": "Al 56%, O 44%"}, {"frequency_cm-1": 316, "symmetry": "B1g", "allowed_in": "neither Raman nor infrared", "gruneisen_parameter": null, "slope_cm-1_per_GPa": null, "kinetic_energy_and_motion": "Al 69%, O 31%"}, {"frequency_cm-1": 322, "symmetry": "A2u", "allowed_in": "infrared", "gruneisen_parameter": null, "slope_cm-1_per_GPa": null, "kinetic_energy_and_motion": "Al 65%, O 35%"}, {"frequency_cm-1": 322, "symmetry": "E2u", "allowed_in": "neither Raman nor infrared", "gruneisen_parameter": null, "slope_cm-1_per_GPa": null, "kinetic_energy_and_motion": "Al 73%, O 27%"}, {"frequency_cm-1": 324, "symmetry": "E1g", "allowed_in": "Raman", "gruneisen_parameter": null, "slope_cm-1_per_GPa": null, "kinetic_energy_and_motion": "Al 77%, O 23%"}, {"frequency_cm-1": 329, "symmetry": "E2g", "allowed_in": "Raman", "gruneisen_parameter": null, "slope_cm-1_per_GPa": null, "kinetic_energy_and_motion": "Al 56%, O 44%"}, {"frequency_cm-1": 335, "symmetry": "B2g", "allowed_in": "neither Raman nor infrared", "gruneisen_parameter": null, "slope_cm-1_per_GPa": null, "kinetic_energy_and_motion": "O 96%"}, {"frequency_cm-1": 335, "symmetry": "A2g", "allowed_in": "neither Raman nor infrared", "gruneisen_parameter": null, "slope_cm-1_per_GPa": null, "kinetic_energy_and_motion": "O 96%"}, {"frequency_cm-1": 337, "symmetry": "E1g", "allowed_in": "Raman", "gruneisen_parameter": null, "slope_cm-1_per_GPa": null, "kinetic_energy_and_motion": "O 58%, Al 42%"}, {"frequency_cm-1": 338, "symmetry": "E2g", "allowed_in": "Raman", "gruneisen_parameter": null, "slope_cm-1_per_GPa": null, "kinetic_energy_and_motion": "O 54%, Al 46%"}, {"frequency_cm-1": 339, "symmetry": "E1u", "allowed_in": "infrared", "gruneisen_parameter": null, "slope_cm-1_per_GPa": null, "kinetic_energy_and_motion": "Al 54%, O 46%"}, {"frequency_cm-1": 344, "symmetry": "E1g", "allowed_in": "Raman", "gruneisen_parameter": null, "slope_cm-1_per_GPa": null, "kinetic_energy_and_motion": "O 72%, Al 28%"}, {"frequency_cm-1": 345, "symmetry": "E2g", "allowed_in": "Raman", "gruneisen_parameter": null, "slope_cm-1_per_GPa": null, "kinetic_energy_and_motion": "O 78%, Al 22%"}, {"frequency_cm-1": 347, "symmetry": "E1g", "allowed_in": "Raman", "gruneisen_parameter": null, "slope_cm-1_per_GPa": null, "kinetic_energy_and_motion": "O 59%, Al 41%"}, {"frequency_cm-1": 347, "symmetry": "A2u", "allowed_in": "infrared", "gruneisen_parameter": null, "slope_cm-1_per_GPa": null, "kinetic_energy_and_motion": "Al 67%, O 33%"}, {"frequency_cm-1": 348, "symmetry": "B2u", "allowed_in": "neither Raman nor infrared", "gruneisen_parameter": null, "slope_cm-1_per_GPa": null, "kinetic_energy_and_motion": "Al 67%, O 33%"}, {"frequency_cm-1": 362, "symmetry": "E2u", "allowed_in": "neither Raman nor infrared", "gruneisen_parameter": null, "slope_cm-1_per_GPa": null, "kinetic_energy_and_motion": "O 55%, Al 45%"}, {"frequency_cm-1": 371, "symmetry": "E1u", "allowed_in": "infrared", "gruneisen_parameter": null, "slope_cm-1_per_GPa": null, "kinetic_energy_and_motion": "O 71%, Al 29%"}, {"frequency_cm-1": 376, "symmetry": "E2u", "allowed_in": "neither Raman nor infrared", "gruneisen_parameter": null, "slope_cm-1_per_GPa": null, "kinetic_energy_and_motion": "O 71%, Al 29%"}, {"frequency_cm-1": 386, "symmetry": "B1g", "allowed_in": "neither Raman nor infrared", "gruneisen_parameter": null, "slope_cm-1_per_GPa": null, "kinetic_energy_and_motion": "Al 56%, O 43%"}, {"frequency_cm-1": 390, "symmetry": "E1u", "allowed_in": "infrared", "gruneisen_parameter": null, "slope_cm-1_per_GPa": null, "kinetic_energy_and_motion": "Al 59%, O 41%"}, {"frequency_cm-1": 394, "symmetry": "A1u", "allowed_in": "neither Raman nor infrared", "gruneisen_parameter": null, "slope_cm-1_per_GPa": null, "kinetic_energy_and_motion": "O 99%"}, {"frequency_cm-1": 394, "symmetry": "B1u", "allowed_in": "neither Raman nor infrared", "gruneisen_parameter": null, "slope_cm-1_per_GPa": null, "kinetic_energy_and_motion": "O 99%"}, {"frequency_cm-1": 395, "symmetry": "E2g", "allowed_in": "Raman", "gruneisen_parameter": null, "slope_cm-1_per_GPa": null, "kinetic_energy_and_motion": "Al 54%, O 46%"}, {"frequency_cm-1": 431, "symmetry": "E2u", "allowed_in": "neither Raman nor infrared", "gruneisen_parameter": null, "slope_cm-1_per_GPa": null, "kinetic_energy_and_motion": "Al 53%, O 47%"}, {"frequency_cm-1": 436, "symmetry": "E1g", "allowed_in": "Raman", "gruneisen_parameter": null, "slope_cm-1_per_GPa": null, "kinetic_energy_and_motion": "O 88%"}, {"frequency_cm-1": 440, "symmetry": "A1g", "allowed_in": "Raman", "gruneisen_parameter": null, "slope_cm-1_per_GPa": null, "kinetic_energy_and_motion": "O 76%, Al 24%"}, {"frequency_cm-1": 440, "symmetry": "E2u", "allowed_in": "neither Raman nor infrared", "gruneisen_parameter": null, "slope_cm-1_per_GPa": null, "kinetic_energy_and_motion": "O 78%, Al 22%"}, {"frequency_cm-1": 440, "symmetry": "A2u", "allowed_in": "infrared", "gruneisen_parameter": null, "slope_cm-1_per_GPa": null, "kinetic_energy_and_motion": "O 51%, Al 49%; stretches Al–O"}, {"frequency_cm-1": 447, "symmetry": "B2u", "allowed_in": "neither Raman nor infrared", "gruneisen_parameter": null, "slope_cm-1_per_GPa": null, "kinetic_energy_and_motion": "O 59%, Al 41%"}, {"frequency_cm-1": 447, "symmetry": "B1g", "allowed_in": "neither Raman nor infrared", "gruneisen_parameter": null, "slope_cm-1_per_GPa": null, "kinetic_energy_and_motion": "O 86%"}, {"frequency_cm-1": 455, "symmetry": "E1u", "allowed_in": "infrared", "gruneisen_parameter": null, "slope_cm-1_per_GPa": null, "kinetic_energy_and_motion": "O 66%, Al 33%"}, {"frequency_cm-1": 456, "symmetry": "E2g", "allowed_in": "Raman", "gruneisen_parameter": null, "slope_cm-1_per_GPa": null, "kinetic_energy_and_motion": "O 70%, Al 29%"}, {"frequency_cm-1": 464, "symmetry": "E1g", "allowed_in": "Raman", "gruneisen_parameter": null, "slope_cm-1_per_GPa": null, "kinetic_energy_and_motion": "O 60%, Al 40%"}, {"frequency_cm-1": 464, "symmetry": "A2u", "allowed_in": "infrared", "gruneisen_parameter": null, "slope_cm-1_per_GPa": null, "kinetic_energy_and_motion": "O 80%, Al 20%"}, {"frequency_cm-1": 466, "symmetry": "E1u", "allowed_in": "infrared", "gruneisen_parameter": null, "slope_cm-1_per_GPa": null, "kinetic_energy_and_motion": "O 57%, Al 43%"}, {"frequency_cm-1": 470, "symmetry": "B2u", "allowed_in": "neither Raman nor infrared", "gruneisen_parameter": null, "slope_cm-1_per_GPa": null, "kinetic_energy_and_motion": "O 70%, Al 30%"}, {"frequency_cm-1": 492, "symmetry": "E2g", "allowed_in": "Raman", "gruneisen_parameter": null, "slope_cm-1_per_GPa": null, "kinetic_energy_and_motion": "O 64%, Al 36%"}, {"frequency_cm-1": 498, "symmetry": "A2u", "allowed_in": "infrared", "gruneisen_parameter": null, "slope_cm-1_per_GPa": null, "kinetic_energy_and_motion": "O 51%, Al 49%"}, {"frequency_cm-1": 516, "symmetry": "E2u", "allowed_in": "neither Raman nor infrared", "gruneisen_parameter": null, "slope_cm-1_per_GPa": null, "kinetic_energy_and_motion": "O 74%, Al 26%; stretches Al–O"}, {"frequency_cm-1": 524, "symmetry": "E1g", "allowed_in": "Raman", "gruneisen_parameter": null, "slope_cm-1_per_GPa": null, "kinetic_energy_and_motion": "O 73%, Al 27%"}, {"frequency_cm-1": 527, "symmetry": "E2g", "allowed_in": "Raman", "gruneisen_parameter": null, "slope_cm-1_per_GPa": null, "kinetic_energy_and_motion": "O 58%, Al 42%"}, {"frequency_cm-1": 530, "symmetry": "E1u", "allowed_in": "infrared", "gruneisen_parameter": null, "slope_cm-1_per_GPa": null, "kinetic_energy_and_motion": "O 52%, Al 48%; stretches Al–O"}, {"frequency_cm-1": 532, "symmetry": "A1g", "allowed_in": "Raman", "gruneisen_parameter": null, "slope_cm-1_per_GPa": null, "kinetic_energy_and_motion": "Al 61%, O 39%"}, {"frequency_cm-1": 546, "symmetry": "B2u", "allowed_in": "neither Raman nor infrared", "gruneisen_parameter": null, "slope_cm-1_per_GPa": null, "kinetic_energy_and_motion": "Al 58%, O 42%"}, {"frequency_cm-1": 554, "symmetry": "E1u", "allowed_in": "infrared", "gruneisen_parameter": null, "slope_cm-1_per_GPa": null, "kinetic_energy_and_motion": "O 73%, Al 27%"}, {"frequency_cm-1": 554, "symmetry": "E2u", "allowed_in": "neither Raman nor infrared", "gruneisen_parameter": null, "slope_cm-1_per_GPa": null, "kinetic_energy_and_motion": "O 72%, Al 28%"}, {"frequency_cm-1": 562, "symmetry": "B1g", "allowed_in": "neither Raman nor infrared", "gruneisen_parameter": null, "slope_cm-1_per_GPa": null, "kinetic_energy_and_motion": "O 62%, Al 38%; stretches Al–O"}, {"frequency_cm-1": 570, "symmetry": "B2u", "allowed_in": "neither Raman nor infrared", "gruneisen_parameter": null, "slope_cm-1_per_GPa": null, "kinetic_energy_and_motion": "Al 54%, O 46%; stretches Al–O"}, {"frequency_cm-1": 571, "symmetry": "A1g", "allowed_in": "Raman", "gruneisen_parameter": null, "slope_cm-1_per_GPa": null, "kinetic_energy_and_motion": "Al 51%, O 49%; stretches Al–O"}, {"frequency_cm-1": 577, "symmetry": "A2u", "allowed_in": "infrared", "gruneisen_parameter": null, "slope_cm-1_per_GPa": null, "kinetic_energy_and_motion": "O 74%, Al 25%; stretches Al–O"}, {"frequency_cm-1": 590, "symmetry": "E2u", "allowed_in": "neither Raman nor infrared", "gruneisen_parameter": null, "slope_cm-1_per_GPa": null, "kinetic_energy_and_motion": "O 59%, Al 41%; stretches Al–O"}, {"frequency_cm-1": 591, "symmetry": "E1u", "allowed_in": "infrared", "gruneisen_parameter": null, "slope_cm-1_per_GPa": null, "kinetic_energy_and_motion": "O 59%, Al 41%; stretches Al–O"}, {"frequency_cm-1": 592, "symmetry": "E1g", "allowed_in": "Raman", "gruneisen_parameter": null, "slope_cm-1_per_GPa": null, "kinetic_energy_and_motion": "O 69%, Al 31%; stretches Al–O"}, {"frequency_cm-1": 594, "symmetry": "E2g", "allowed_in": "Raman", "gruneisen_parameter": null, "slope_cm-1_per_GPa": null, "kinetic_energy_and_motion": "O 68%, Al 32%; stretches Al–O"}, {"frequency_cm-1": 610, "symmetry": "E2u", "allowed_in": "neither Raman nor infrared", "gruneisen_parameter": null, "slope_cm-1_per_GPa": null, "kinetic_energy_and_motion": "O 52%, Al 48%"}, {"frequency_cm-1": 613, "symmetry": "E1u", "allowed_in": "infrared", "gruneisen_parameter": null, "slope_cm-1_per_GPa": null, "kinetic_energy_and_motion": "O 51%, Al 49%"}, {"frequency_cm-1": 620, "symmetry": "E1g", "allowed_in": "Raman", "gruneisen_parameter": null, "slope_cm-1_per_GPa": null, "kinetic_energy_and_motion": "O 63%, Al 37%"}, {"frequency_cm-1": 624, "symmetry": "E2g", "allowed_in": "Raman", "gruneisen_parameter": null, "slope_cm-1_per_GPa": null, "kinetic_energy_and_motion": "O 59%, Al 40%"}, {"frequency_cm-1": 632, "symmetry": "B2g", "allowed_in": "neither Raman nor infrared", "gruneisen_parameter": null, "slope_cm-1_per_GPa": null, "kinetic_energy_and_motion": "O 76%, Al 24%; stretches Al–O"}, {"frequency_cm-1": 632, "symmetry": "A1u", "allowed_in": "neither Raman nor infrared", "gruneisen_parameter": null, "slope_cm-1_per_GPa": null, "kinetic_energy_and_motion": "O 76%, Al 24%; stretches Al–O"}, {"frequency_cm-1": 633, "symmetry": "A2g", "allowed_in": "neither Raman nor infrared", "gruneisen_parameter": null, "slope_cm-1_per_GPa": null, "kinetic_energy_and_motion": "O 77%, Al 23%; stretches Al–O"}, {"frequency_cm-1": 633, "symmetry": "B1u", "allowed_in": "neither Raman nor infrared", "gruneisen_parameter": null, "slope_cm-1_per_GPa": null, "kinetic_energy_and_motion": "O 77%, Al 23%; stretches Al–O"}, {"frequency_cm-1": 635, "symmetry": "B1g", "allowed_in": "neither Raman nor infrared", "gruneisen_parameter": null, "slope_cm-1_per_GPa": null, "kinetic_energy_and_motion": "O 90%"}, {"frequency_cm-1": 641, "symmetry": "A1g", "allowed_in": "Raman", "gruneisen_parameter": null, "slope_cm-1_per_GPa": null, "kinetic_energy_and_motion": "O 81%, Al 19%; stretches Al–O"}, {"frequency_cm-1": 652, "symmetry": "B1g", "allowed_in": "neither Raman nor infrared", "gruneisen_parameter": null, "slope_cm-1_per_GPa": null, "kinetic_energy_and_motion": "O 61%, Al 37%; stretches Al–O"}, {"frequency_cm-1": 661, "symmetry": "A1g", "allowed_in": "Raman", "gruneisen_parameter": null, "slope_cm-1_per_GPa": null, "kinetic_energy_and_motion": "Al 71%, O 29%; stretches Al–O"}, {"frequency_cm-1": 662, "symmetry": "B2u", "allowed_in": "neither Raman nor infrared", "gruneisen_parameter": null, "slope_cm-1_per_GPa": null, "kinetic_energy_and_motion": "O 51%, Al 49%; stretches Al–O"}, {"frequency_cm-1": 674, "symmetry": "A2u", "allowed_in": "infrared", "gruneisen_parameter": null, "slope_cm-1_per_GPa": null, "kinetic_energy_and_motion": "O 58%, Al 41%; stretches Al–O"}, {"frequency_cm-1": 679, "symmetry": "E1g", "allowed_in": "Raman", "gruneisen_parameter": null, "slope_cm-1_per_GPa": null, "kinetic_energy_and_motion": "O 75%, Al 25%; stretches Al–O"}, {"frequency_cm-1": 680, "symmetry": "B1g", "allowed_in": "neither Raman nor infrared", "gruneisen_parameter": null, "slope_cm-1_per_GPa": null, "kinetic_energy_and_motion": "Al 68%, O 32%; stretches Al–O"}, {"frequency_cm-1": 681, "symmetry": "E2g", "allowed_in": "Raman", "gruneisen_parameter": null, "slope_cm-1_per_GPa": null, "kinetic_energy_and_motion": "O 75%, Al 25%; stretches Al–O"}, {"frequency_cm-1": 686, "symmetry": "E2u", "allowed_in": "neither Raman nor infrared", "gruneisen_parameter": null, "slope_cm-1_per_GPa": null, "kinetic_energy_and_motion": "O 80%, Al 20%; stretches Al–O"}, {"frequency_cm-1": 686, "symmetry": "E1g", "allowed_in": "Raman", "gruneisen_parameter": null, "slope_cm-1_per_GPa": null, "kinetic_energy_and_motion": "O 76%, Al 24%; stretches Al–O"}, {"frequency_cm-1": 687, "symmetry": "E2g", "allowed_in": "Raman", "gruneisen_parameter": null, "slope_cm-1_per_GPa": null, "kinetic_energy_and_motion": "O 74%, Al 26%; stretches Al–O"}, {"frequency_cm-1": 689, "symmetry": "E1u", "allowed_in": "infrared", "gruneisen_parameter": null, "slope_cm-1_per_GPa": null, "kinetic_energy_and_motion": "O 79%, Al 21%; stretches Al–O"}, {"frequency_cm-1": 692, "symmetry": "E1u", "allowed_in": "infrared", "gruneisen_parameter": null, "slope_cm-1_per_GPa": null, "kinetic_energy_and_motion": "O 75%, Al 25%; stretches Al–O"}, {"frequency_cm-1": 693, "symmetry": "E2u", "allowed_in": "neither Raman nor infrared", "gruneisen_parameter": null, "slope_cm-1_per_GPa": null, "kinetic_energy_and_motion": "O 76%, Al 24%; stretches Al–O"}, {"frequency_cm-1": 696, "symmetry": "B2u", "allowed_in": "neither Raman nor infrared", "gruneisen_parameter": null, "slope_cm-1_per_GPa": null, "kinetic_energy_and_motion": "Al 74%, O 26%"}, {"frequency_cm-1": 698, "symmetry": "A2u", "allowed_in": "infrared", "gruneisen_parameter": null, "slope_cm-1_per_GPa": null, "kinetic_energy_and_motion": "Al 86%"}, {"frequency_cm-1": 728, "symmetry": "E2g", "allowed_in": "Raman", "gruneisen_parameter": null, "slope_cm-1_per_GPa": null, "kinetic_energy_and_motion": "O 85%, Al 15%; stretches Al–O"}, {"frequency_cm-1": 732, "symmetry": "E1u", "allowed_in": "infrared", "gruneisen_parameter": null, "slope_cm-1_per_GPa": null, "kinetic_energy_and_motion": "O 79%, Al 21%; stretches Al–O"}, {"frequency_cm-1": 733, "symmetry": "E1g", "allowed_in": "Raman", "gruneisen_parameter": null, "slope_cm-1_per_GPa": null, "kinetic_energy_and_motion": "O 86%; stretches Al–O"}, {"frequency_cm-1": 738, "symmetry": "E2u", "allowed_in": "neither Raman nor infrared", "gruneisen_parameter": null, "slope_cm-1_per_GPa": null, "kinetic_energy_and_motion": "O 81%, Al 19%; stretches Al–O"}, {"frequency_cm-1": 748, "symmetry": "A2u", "allowed_in": "infrared", "gruneisen_parameter": null, "slope_cm-1_per_GPa": null, "kinetic_energy_and_motion": "O 69%, Al 31%; stretches Al–O"}, {"frequency_cm-1": 761, "symmetry": "A1g", "allowed_in": "Raman", "gruneisen_parameter": null, "slope_cm-1_per_GPa": null, "kinetic_energy_and_motion": "O 85%; stretches Al–O"}, {"frequency_cm-1": 762, "symmetry": "B1g", "allowed_in": "neither Raman nor infrared", "gruneisen_parameter": null, "slope_cm-1_per_GPa": null, "kinetic_energy_and_motion": "O 86%; stretches Al–O"}, {"frequency_cm-1": 776, "symmetry": "E2g", "allowed_in": "Raman", "gruneisen_parameter": null, "slope_cm-1_per_GPa": null, "kinetic_energy_and_motion": "O 59%, Al 41%; stretches Al–O"}, {"frequency_cm-1": 776, "symmetry": "E1u", "allowed_in": "infrared", "gruneisen_parameter": null, "slope_cm-1_per_GPa": null, "kinetic_energy_and_motion": "O 59%, Al 41%; stretches Al–O"}, {"frequency_cm-1": 781, "symmetry": "A2u", "allowed_in": "infrared", "gruneisen_parameter": null, "slope_cm-1_per_GPa": null, "kinetic_energy_and_motion": "O 97%; stretches Al–O"}, {"frequency_cm-1": 781, "symmetry": "B2u", "allowed_in": "neither Raman nor infrared", "gruneisen_parameter": null, "slope_cm-1_per_GPa": null, "kinetic_energy_and_motion": "O 97%; stretches Al–O"}, {"frequency_cm-1": 802, "symmetry": "A1g", "allowed_in": "Raman", "gruneisen_parameter": null, "slope_cm-1_per_GPa": null, "kinetic_energy_and_motion": "O 92%; stretches Al–O"}, {"frequency_cm-1": 804, "symmetry": "B1g", "allowed_in": "neither Raman nor infrared", "gruneisen_parameter": null, "slope_cm-1_per_GPa": null, "kinetic_energy_and_motion": "O 90%; stretches Al–O"}, {"frequency_cm-1": 821, "symmetry": "B2u", "allowed_in": "neither Raman nor infrared", "gruneisen_parameter": null, "slope_cm-1_per_GPa": null, "kinetic_energy_and_motion": "O 92%; stretches Al–O"}, {"frequency_cm-1": 825, "symmetry": "A1g", "allowed_in": "Raman", "gruneisen_parameter": null, "slope_cm-1_per_GPa": null, "kinetic_energy_and_motion": "O 94%; stretches Al–O"}, {"frequency_cm-1": 839, "symmetry": "A2u", "allowed_in": "infrared", "gruneisen_parameter": null, "slope_cm-1_per_GPa": null, "kinetic_energy_and_motion": "O 75%, Al 25%; stretches Al–O"}, {"frequency_cm-1": 845, "symmetry": "B2u", "allowed_in": "neither Raman nor infrared", "gruneisen_parameter": null, "slope_cm-1_per_GPa": null, "kinetic_energy_and_motion": "O 80%, Al 20%; stretches Al–O"}, {"frequency_cm-1": 865, "symmetry": "B1g", "allowed_in": "neither Raman nor infrared", "gruneisen_parameter": null, "slope_cm-1_per_GPa": null, "kinetic_energy_and_motion": "O 67%, Al 33%; stretches Al–O"}, {"frequency_cm-1": 870, "symmetry": "A1g", "allowed_in": "Raman", "gruneisen_parameter": null, "slope_cm-1_per_GPa": null, "kinetic_energy_and_motion": "O 68%, Al 32%; stretches Al–O"}, {"frequency_cm-1": 886, "symmetry": "B2u", "allowed_in": "neither Raman nor infrared", "gruneisen_parameter": null, "slope_cm-1_per_GPa": null, "kinetic_energy_and_motion": "O 58%, Al 42%; stretches Al–O"}], "bulk_modulus_GPa": 215, "percent_change_of_axes_for_1_percent_of_volume": {"a": 0.29, "c": 0.43}}, "ground_state": {"method": "r²SCAN", "program": "dft", "energy_above_hull_meV_per_atom": 0, "magnetic_order": "none"}, "notes_on_the_results": {"notes": ["An imaginary frequency means that in r²SCAN the crystal would distort along that vibration. Moving the atoms along the vibration at 115i cm⁻¹ would lower the space group to P6_3mc.", "No shift counts as a value, since the structure is unstable as calculated.", "Its harmonic spectrum, by frozen waves, has a mode of 128i cm⁻¹ at M, so the crystal may distort at 0 K, and all of this is for the undistorted structure."]}, "run_times": {"this_property": ["r²SCAN relaxation in a fixed cell, 5 runs (64 atoms, 98 k-points): from 33 s (3 steps) to 62 s (4 steps) on 16 vCPUs (AMD EPYC), summing to 3.5 min.", "r²SCAN DFPT Γ-point phonons with their ground state, 3 runs (64 atoms, 32 k-points): 3.3 to 4.2 min each on 16 vCPUs (AMD EPYC), summing to 11 min.", "Together these used 3.9 vCPU-hours."]}}